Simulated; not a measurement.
{"formula": "Li3Cu3Ta2S8", "space_group": "I222", "property": "Bader charges", "method": {"name": "r²SCAN, with Bader's analysis of the density", "program": "our DFT code", "known_error": "In our tests on over 100 crystals, our DFT code's and VASP's mean charges of an element differed by 0.01 e in the median, and by about 0.3 e at most, in perchlorates, where our DFT code's match a calculation with all the electrons."}, "notes": ["Sites are numbered by element in the order of the structure's list, and are given only where an element's atoms differ by 0.05 e or more.", "A Bader charge is not an oxidation state: in a salt it's usually smaller, and in an alloy it also counts how the atoms share the space.", "Our own script averages the atoms' charges, and gives any maximum of the density on a bond between two like atoms of a non-metal or metalloid to those atoms.", "The values leave out spin–orbit coupling.", "The remaining notes are on the crystal's structure and ground state.", "r²SCAN puts Cu's and Ag's filled d levels too high, so such a compound's gap is typically 0.6 to 1.1 eV too narrow, and can close."], "values": {"mean_charges_e": {"Li": 0.9, "Cu": 0.49, "Ta": 2.0, "S": -1.02}, "charges_of_unlike_sites_e": {"Cu1": 0.43, "Cu2": 0.51, "S1": -0.95, "S2": -1.09}, "mean_basin_volumes_Å3": {"Li": 3.9, "Cu": 14.0, "Ta": 14.3, "S": 33.7}}, "structure": {"cell": {"a": 5.611, "b": 5.789, "c": 21.663}, "sites": [["Li", "2a", 0, 0, 0], ["Li", "4i", 0, 0, 0.2411], ["Cu", "2d", 0, 0.5, 0], ["Cu", "4i", 0, 0, 0.3796], ["Ta", "4j", 0, 0.5, 0.1278], ["S", "8k", 0.2349, 0.2751, 0.935], ["S", "8k", 0.2438, 0.2238, 0.6843]], "relaxed_in": "r²SCAN", "starting_structure": "a calculated one from the Open Quantum Materials Database"}, "ground_state": {"method": "r²SCAN", "program": "our DFT code", "energy_above_hull_meV_per_atom": 35, "magnetic_order": "none"}, "notes_on_the_results": {"notes": ["The remaining notes are on the crystal's structure and ground state.", "The crystal's relaxation began in space group C2 with 16 atoms in the primitive cell, and ended within 0.03 Å of the higher symmetry of space group I222."]}, "run_times": {"this_property": ["Our DFT code, r²SCAN single point with Bader charges (16 atoms, 128 k-points): 29 s on 16 vCPUs (Intel Xeon)."]}}